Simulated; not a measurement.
{"material": "amorphous Al₅₃Ta₄₇ oxide", "family": "amorphous high-κ oxides", "design": {"base": "Al", "second": "Ta", "second_percent": 47, "third": null, "third_percent": 0, "fourth": null, "fourth_percent": 0, "nitrogen": 0}, "nominal_atomic_percent": {"Al": 17.85, "O": 66.33, "Ta": 15.82}, "method": "One cell of this glass, which learned potentials quenched from the melt and DFT then relaxed. One cell's values scatter about the glass's. Springs kept the hot anions from pairing. So fast a quench leaves more disorder than a real glass has, and the composition may really crystallise or unmix. VASP then calculated the cells in r²SCAN+rVV10 at one k-point, without spin. A cell counts as relaxed if no force is over 0.15 eV/Å. A learned potential proposes how the ions follow a strain or a field, and directions in which it slides are pinned. That can leave one cell's modulus a fifth too high. The moduli are Voigt's averages, an upper bound. Neighbours are counted within 1.32 times the cation's usual distance to its three nearest anions, and their means are over the cations. The mean bond length averages each kind of bond's median. The formation energy is from the elements' crystals and molecules, whose runs had their own cutoff and k-meshes, with no correction. The electrons' responses are plain r²SCAN's. The spectrum is of independent electrons on a finer mesh, with the empty bands raised by HSE06's shift. Tauc's line is fitted where α is 30,000 to 200,000 per cm, and no gap is given where it ends well below the cells' lowest transitions. The index is at 633 nm, from ε∞ in a finite field, with that spectrum's dispersion.", "check_against_measurements": {"summary": "Against measurements on dense films and bulk glasses of oxides and oxynitrides, this method's mean error, and its root-mean-square error in a change, were: density 1% low and 5% (45 cases); Young's modulus 18% low and 21% (29 cases); index 1% high and 3% (34 cases); dielectric constant κ 3% low and 37% (76 cases); Tauc gap 13% low and 23% (31 cases, and 1 with no value). Over amorphous materials of all sorts, they were 1% high and 2% for 50 bond lengths, and 1% high and 13% for 53 coordination numbers. No formation energy or thermal conductivity was compared.", "properties": {"density": {"bar": "met", "least_change_taken_as_resolved": "12%"}, "Young's modulus": {"bar": "missed, with an error in a change of 21% (23% among films), against a bar of 11% and 64% for predicting no change", "least_change_taken_as_resolved": "26%"}, "refractive index": {"bar": "missed, with an error in a change of 4.1% among films, against a bar of 3.5% and 19% for predicting no change", "least_change_taken_as_resolved": "7%"}, "dielectric constant κ": {"bar": "missed, with an error in a change of 37% (45% among films), against a bar of 15% and 90% for predicting no change", "least_change_taken_as_resolved": "57%"}, "Tauc gap": {"bar": "missed, with an error in a change of 23%, against a bar of 9% and 39% for predicting no change", "least_change_taken_as_resolved": "26%"}, "mean bond length": {"bar": "missed, with an error in a change of 2.7% among films, against a bar of 2% and 22% for predicting no change", "least_change_taken_as_resolved": "4%"}, "mean coordination number": {"bar": "missed, with an error in a change of 13% (15% among films), against a bar of 10% and 69% for predicting no change", "least_change_taken_as_resolved": "17%"}}}, "atoms_in_the_cell": {"Al": 18, "O": 67, "Ta": 16}, "density_g_per_cm3": 5.91, "mean_coordination": 5.176, "mean_bond_length_angstrom": 1.903, "formation_energy_ev_per_atom": -3.111, "static_dielectric_constant": 13.144, "refractive_index": 1.916, "tauc_gap_ev": 4.816, "electronic_dielectric_constant": 3.556, "hse06_gap_between_levels_at_gamma_ev": 4.813, "failures": ["It gave no elastic constants. They came out unstable, which this method's noise can cause."], "structure_from_the_learned_potential": {"cubic_cell_side_angstrom": 10.786, "positions_angstrom": {"Al": [[2.67, 3.303, 1.233], [4.391, 7.812, 7.072], [8.809, 4.218, 6.292], [2.648, 4.426, 4.573], [5.05, 4.432, 3.064], [6.429, 10.688, 3.527], [1.278, 3.055, 6.512], [0.747, 0.137, 5.438], [5.896, 10.425, 6.556], [2.848, 5.686, 7.579], [3.569, 10.401, 8.551], [3.239, 6.342, 2.229], [4.481, 1.415, 1.755], [9.876, 3.468, 8.562], [8.963, 1.978, 3.863], [0.56, 0.789, 8.405], [9.55, 7.154, 6.039], [3.425, 10.328, 3.547]], "O": [[7.378, 5.251, 10.325], [4.134, 4.483, 8.199], [8.791, 4.812, 8.199], [10.188, 10.35, 7.8], [0.89, 8.799, 0.396], [3.443, 4.546, 2.225], [6.548, 8.665, 0.258], [1.11, 1.256, 6.723], [1.575, 6.233, 1.183], [1.968, 0.36, 4.138], [0.992, 8.207, 3.114], [9.549, 7.243, 7.807], [8.268, 2.51, 0.1], [6.281, 9.675, 5.006], [5.591, 3.538, 9.853], [1.386, 3.119, 4.524], [9.707, 2.096, 2.284], [8.566, 5.8, 5.566], [4.177, 1.24, 8.498], [1.454, 5.914, 8.688], [10.349, 1.029, 4.443], [0.731, 0.452, 1.623], [5.404, 1.281, 6.156], [4.487, 9.551, 7.312], [10.375, 3.53, 6.86], [3.19, 10.373, 1.728], [3.698, 9.682, 10.161], [3.575, 8.725, 4.328], [5.602, 9.147, 2.741], [7.262, 1.542, 4.197], [6.587, 4.347, 4.001], [10.574, 3.842, 10.151], [7.795, 10.488, 2.411], [2.856, 7.152, 6.474], [9.903, 1.811, 8.981], [4.177, 6.833, 8.496], [7.207, 3.394, 6.461], [5.551, 7.271, 5.918], [2.424, 6.079, 3.89], [2.58, 4.259, 10.496], [7.201, 10.282, 7.695], [4.894, 6.281, 3.196], [1.852, 10.323, 8.823], [0.914, 3.062, 1.46], [8.813, 8.724, 5.984], [7.37, 7.034, 3.643], [5.592, 3.034, 1.875], [4.912, 5.889, 0.216], [10.096, 6.409, 10.652], [1.042, 9.261, 5.735], [3.711, 7.839, 1.428], [2.886, 2.078, 2.547], [6.81, 6.858, 8.602], [2.29, 4.551, 6.308], [9.043, 3.653, 4.482], [9.293, 0.161, 0.124], [7.86, 4.601, 1.888], [3.574, 2.067, 0.232], [0.309, 6.716, 5.443], [4.827, 0.711, 3.45], [9.218, 8.377, 1.588], [9.929, 6.094, 2.826], [1.98, 2.898, 8.289], [1.008, 1.152, 10.207], [4.335, 3.67, 4.604], [8.627, 8.533, 9.655], [5.562, 0.273, 0.921]], "Ta": [[0.052, 7.409, 1.761], [8.312, 5.329, 3.577], [0.991, 5.312, 10.333], [10.212, 1.874, 0.366], [8.552, 6.521, 9.291], [1.862, 10.307, 0.197], [5.466, 5.58, 9.367], [8.761, 9.269, 7.793], [6.044, 2.729, 5.217], [8.146, 9.642, 0.808], [1.012, 1.785, 3.05], [5.697, 7.768, 4.134], [3.616, 2.849, 9.199], [6.925, 3.63, 0.53], [1.772, 7.734, 4.941], [4.861, 9.22, 0.888]]}}, "structure_relaxed_by_dft": {"cubic_cell_side_angstrom": 10.775, "positions_angstrom": {"Al": [[2.679, 3.284, 1.225], [4.393, 7.799, 7.072], [8.793, 4.213, 6.294], [2.632, 4.425, 4.566], [5.045, 4.421, 3.059], [6.436, 10.677, 3.539], [1.271, 3.06, 6.504], [0.742, 0.136, 5.43], [5.892, 10.417, 6.553], [2.834, 5.687, 7.571], [3.58, 10.389, 8.54], [3.233, 6.323, 2.217], [4.493, 1.386, 1.74], [9.854, 3.471, 8.563], [8.946, 1.966, 3.856], [0.576, 0.807, 8.394], [9.545, 7.147, 6.036], [3.422, 10.32, 3.539]], "O": [[7.358, 5.268, 10.318], [4.129, 4.491, 8.177], [8.777, 4.818, 8.202], [10.205, 10.346, 7.798], [0.891, 8.786, 0.385], [3.438, 4.531, 2.219], [6.538, 8.595, 0.268], [1.116, 1.26, 6.704], [1.573, 6.219, 1.193], [1.966, 0.357, 4.13], [0.963, 8.204, 3.121], [9.526, 7.248, 7.802], [8.271, 2.514, 0.089], [6.276, 9.659, 5.009], [5.581, 3.547, 9.829], [1.378, 3.118, 4.517], [9.708, 2.102, 2.287], [8.553, 5.796, 5.568], [4.183, 1.237, 8.49], [1.442, 5.903, 8.678], [10.334, 1.017, 4.432], [0.746, 0.45, 1.613], [5.381, 1.271, 6.148], [4.494, 9.537, 7.303], [10.357, 3.527, 6.861], [3.224, 10.378, 1.718], [3.718, 9.67, 10.146], [3.569, 8.714, 4.318], [5.613, 9.14, 2.741], [7.247, 1.543, 4.202], [6.575, 4.34, 4.012], [10.562, 3.833, 10.151], [7.827, 10.496, 2.456], [2.862, 7.142, 6.466], [9.901, 1.81, 8.969], [4.152, 6.837, 8.504], [7.197, 3.382, 6.47], [5.542, 7.243, 5.914], [2.424, 6.075, 3.878], [2.58, 4.237, 10.476], [7.201, 10.283, 7.684], [4.892, 6.265, 3.18], [1.863, 10.319, 8.823], [0.92, 3.065, 1.454], [8.829, 8.728, 5.965], [7.367, 7.019, 3.638], [5.581, 3.022, 1.87], [4.887, 5.889, 0.239], [10.086, 6.406, 10.647], [1.047, 9.255, 5.726], [3.675, 7.838, 1.445], [2.889, 2.065, 2.537], [6.784, 6.864, 8.578], [2.279, 4.552, 6.3], [9.037, 3.642, 4.483], [9.282, 0.17, 0.141], [7.84, 4.583, 1.889], [3.589, 2.047, 0.224], [0.313, 6.691, 5.448], [4.829, 0.703, 3.443], [9.193, 8.405, 1.574], [9.908, 6.088, 2.804], [1.972, 2.891, 8.274], [1.019, 1.164, 10.193], [4.311, 3.667, 4.592], [8.613, 8.539, 9.647], [5.619, 0.246, 0.91]], "Ta": [[0.029, 7.417, 1.742], [8.31, 5.318, 3.585], [0.989, 5.309, 10.332], [10.213, 1.88, 0.361], [8.527, 6.536, 9.291], [1.869, 10.297, 0.184], [5.449, 5.588, 9.372], [8.768, 9.27, 7.782], [6.021, 2.733, 5.219], [8.09, 9.674, 0.817], [1.008, 1.782, 3.048], [5.689, 7.756, 4.131], [3.617, 2.855, 9.185], [6.92, 3.628, 0.53], [1.768, 7.726, 4.928], [4.861, 9.18, 0.886]]}}, "run_times": ["melt and quench on the learned potential PET-MAD-S 1.6 (with VASP's single points, to correct its pressure), 6 runs (101 atoms): 3,006 to 5,783 s each on 4 vCPUs (AMD EPYC, Intel Xeon).", "r²SCAN+rVV10 relaxation in VASP, 6 runs (101 atoms): 255 to 994 s each on 16 vCPUs (AMD EPYC, Intel Xeon).", "r²SCAN response to a field in VASP, 4 runs (101 atoms): 1,113 to 2,173 s each on 16 vCPUs (AMD EPYC, Intel Xeon).", "r²SCAN+rVV10 force constants in VASP, 4 runs (101 atoms): 535 to 836 s each on 16 vCPUs (AMD EPYC, Intel Xeon).", "r²SCAN+rVV10 elastic constants in VASP, 5 runs (101 atoms): 642 to 928 s each on 16 vCPUs (AMD EPYC, Intel Xeon).", "HSE06 levels in VASP, 4 runs (101 atoms): 156 to 222 s each on 16 vCPUs (AMD EPYC, Intel Xeon).", "r²SCAN optical spectrum in VASP, 4 runs (101 atoms): 575 to 915 s each on 16 vCPUs (AMD EPYC, Intel Xeon).", "r²SCAN+rVV10 elastic constants in VASP, with no result: 787 s on 16 vCPUs (Intel Xeon)."]}